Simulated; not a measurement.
{"formula": "La2SiO5", "space_group": "P2_1/c", "property": "surface energy and band edges", "of": {"face": "(1 0 0)", "termination": "O, with La at 0.17 Å beneath it as cut"}, "method": {"name": "r²SCAN on a slab, with HSE06 for the band edges that are marked so", "program": "dft", "known_error": "In our tests on ten faces, ionisation energies were on average 0.4 eV off in HSE06 and 0.8 in r²SCAN, and up to 1.1 and 1.7 too low (MgO), and seven faces' affinities 0.3 and 0.4 eV off on average, and up to 0.9 and 1.2; the surface energy is untested."}, "notes": ["The band edges are the crystal's own, and leave out the face's states in the gap.", "The cut breaks 22.5 La–O (2.54 to 2.66 Å) bonds per nm², for the two new faces together.", "The slab is bare and stoichiometric. A learned potential (PET-OMat) chose its cut and starting positions, from which r²SCAN relaxed it, with its middle held. A reconstruction may have been missed.", "The remaining notes are on the crystal's structure and ground state.", "The gap in r²SCAN is typically 20 to 30% too narrow, by our tests."], "caution": "The crystal's structure or ground state is in some doubt; see the notes after the results.", "structure": {"cell": {"a": 9.306, "b": 7.591, "c": 7.023, "beta": 108.85}, "sites": [["La", "4e", 0.0106, 0.125, 0.233], ["La", "4e", 0.3895, 0.1566, 0.0946], ["Si", "4e", 0.299, 0.5756, 0.0421], ["O", "4e", 0.112, 0.1269, 0.9531], ["O", "4e", 0.1207, 0.6314, 0.9945], ["O", "4e", 0.2916, 0.0724, 0.3674], ["O", "4e", 0.3656, 0.0371, 0.7514], ["O", "4e", 0.4087, 0.7414, 0.053]], "relaxed_in": "r²SCAN", "starting_structure": "a calculated one from the Materials Project", "slab": {"atoms": 96, "thickness_A": 26.4, "surface_cell": {"a": 7.02, "b": 7.59, "gamma": 90.0}}}, "values": {"surface_energy_J_per_m2": 0.93, "ionisation_energy_eV": 5.31, "electron_affinity_eV": 0.21, "ionisation_energy_hse06_eV": 5.97, "electron_affinity_hse06_eV": -0.26, "gap_at_face_eV": 4.06, "filled_surface_states_above_valence_top_eV": 0.41, "empty_surface_states_below_conduction_bottom_eV": 0.63, "tensile_surface_stress_averaged_over_directions_N_per_m": 1.7, "outer_atoms_move_out_from_slab_middle_A": {"O": -0.33}}, "ground_state": {"method": "r²SCAN", "program": "dft", "energy_above_hull_meV_per_atom": 0, "magnetic_order": "none"}, "notes_on_the_results": {"notes": ["The remaining notes are on the crystal's structure and ground state.", "Learned potentials relaxed some other structures of this formula and put them higher, and DFT didn't calculate them, so one may still be lower."]}, "run_times": {"this_property": ["The learned potential PET-OMat, first guess at the structure, which DFT may not use (32 atoms): 12 s on 4 vCPUs (AMD EPYC).", "The learned potential PET-OMat, screening and relaxations of candidate slabs, 4 runs: from 5.2 min (at most 128 atoms, 1 face) to 16 min (at most 128 atoms, 14 faces) on 16 vCPUs (AMD EPYC), summing to 34 min.", "r²SCAN relaxation in a fixed cell, 6 runs (cell with vacuum): from 1.9 min (64 atoms, 9 k-points, 7 steps) to 23 min (96 atoms, 6 k-points, 7 steps) on 16 vCPUs, summing to 48 min.", "r²SCAN single point (64 atoms, 9 k-points, cell with vacuum): 5 s on one H100 GPU.", "r²SCAN single point, 9 runs: from 7 s (32 atoms, 36 k-points) to 1.7 min (96 atoms, 9 k-points, cell with vacuum) on 16 vCPUs (AMD EPYC), summing to 5.9 min.", "r²SCAN single point, 2 runs (32 atoms): 40 s (3×3×3 k-mesh) and 44 s (36 k-points) on 4 vCPUs.", "r²SCAN single point with band energies, 3 runs (96 atoms, 9 k-points, cell with vacuum): from 1.9 min (bands at 16 k-points) to 6.6 min (bands at 17 k-points) on 16 vCPUs (AMD EPYC), summing to 12 min.", "r²SCAN single point with band energies, 2 runs (32 atoms, bands at 1 k-point): 14 s (12 k-points) and 18 s (20 k-points) on 4 vCPUs (AMD EPYC).", "HSE06 single point with band energies (32 atoms, 12 k-points, bands at 4 k-points): 5.0 min on 16 vCPUs (Intel Xeon).", "HSE06 single point, 3 runs (64 atoms, 4 k-points, cell with vacuum): 32 min to 2.4 h each on 16 vCPUs, summing to 4.7 h.", "Together these used 104 vCPU-hours and 5 s of an H100.", "These runs were for 3 cuts of its faces together."]}}